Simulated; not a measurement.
{"formula": "NaHg2GaCl4", "space_group": "P1", "property": "effective masses", "method": {"name": "r²SCAN+rVV10 without spin–orbit coupling or phonons, as the bare bands' conductivity masses, averaged over each edge's carriers at 300 K", "program": "The DFT code and BoltzTraP2 26.3.1", "known_error": "In our tests against HSE06 with spin–orbit coupling, r²SCAN's mean masses were 8% off for the electrons of 12 semiconductors and 13% off for the holes of nine, which were mostly too light."}, "notes": ["A carrier's mass is the harmonic mean over directions.", "The distance to the next band is the least at one k-point, among the states within 0.1 eV of the edge.", "Spin–orbit coupling on its heavy atoms can change the masses markedly.", "Coordinates of k are in the reciprocal axes of the conventional cell.", "The remaining notes are on the crystal's structure and ground state.", "The gap of a halide in r²SCAN+rVV10 is typically 25 to 35% too narrow, by our tests.", "With spin–orbit coupling a gap in r²SCAN+rVV10 is usually too narrow, so it needn't be nearer the real one than the gap without."], "values": {"electron_mass_mₑ": 0.47, "electron_masses_by_direction_mₑ": {"at 6° from a": 0.33, "at 17° from the normal to the ac plane": 0.45, "normal to the ab plane": 0.98}, "electron_density_of_states_mass_mₑ": 0.8, "effective_density_of_conduction_states_at_300_K_per_cm3": 1.8e+19, "conduction_bottom_at": "near k = (0.25, 0.62, 0.07)", "distance_to_the_next_conduction_band_eV": 0.71, "hole_mass_mₑ": 0.66, "hole_masses_by_direction_mₑ": {"along a": 0.3, "at 16° from the normal to the ac plane": 0.93, "normal to the ab plane": 12}, "hole_density_of_states_mass_mₑ": 2.0, "effective_density_of_valence_states_at_300_K_per_cm3": 7.1e+19, "valence_top_at": "near k = (0.01, 0.08, −0.19)", "distance_to_the_next_valence_band_eV": 1.68}, "structure": {"cell": {"a": 6.21, "b": 6.556, "c": 6.572, "alpha": 69.78, "beta": 79.59, "gamma": 62.24}, "sites": [["Na", "1a", 0, 0, 0], ["Hg", "1a", 0.617, 0.4826, 0.715], ["Hg", "1a", 1.0063, 0.6944, 0.7173], ["Ga", "1a", 0.3124, 0.2135, 0.3537], ["Cl", "1a", 0.3469, 0.089, 0.7071], ["Cl", "1a", 0.3368, 0.5572, 0.2354], ["Cl", "1a", 0.607, 0.9367, 0.2238], ["Cl", "1a", 0.9669, 0.2632, 0.263]], "relaxed_in": "r²SCAN+rVV10", "starting_structure": "a calculated one from the Alexandria database"}, "ground_state": {"method": "r²SCAN+rVV10", "program": "dft", "energy_above_hull_meV_per_atom": 102, "magnetic_order": "none"}, "run_times": {"this_property": ["r²SCAN+rVV10 single point with band energies, 5 runs (8 atoms, 48 k-points): from 10 s (bands at 250 k-points) to 42 s (bands at 280 k-points) on 16 vCPUs (Intel Xeon), summing to 93 s.", "r²SCAN+rVV10 single point with band energies (8 atoms, 48 k-points, bands at 2 k-points): 15 s on 4 vCPUs (Intel Xeon).", "BoltzTraP2, band interpolation and Boltzmann transport (8 atoms, 3 bands, 638 irreducible k-points): 9 s on 4 vCPUs (Intel Xeon).", "Together these used 26 vCPU-minutes."]}}